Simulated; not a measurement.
{"formula": "Cs2NpBr6", "space_group": "Fm-3m", "property": "refractive index and optical absorption", "method": {"name": "r²SCAN+rVV10 by independent particles, moved to HSE06's gap, without excitons, local fields, phonons or spin–orbit coupling", "program": "dft", "known_error": "We have no test on magnets, and in our tests on 54 other crystals with direct gaps over 1.2 eV, it missed the refractive index measured below the gap by 3% on average."}, "notes": ["In a magnet one shift for all transitions is crude, and those within an ion's own shell, which colour many such crystals, are missing. Its magnetic order, with its orbitals, has less symmetry than the given structure, and so adds to any difference between polarisations. Domains, or warmth, would average that part out. With Np, spin–orbit coupling could lower the edge by anything from almost nothing to about 1.2 eV, and no value from this spectrum is corrected for that. If p, d or f levels of Np form a band edge, spin–orbit coupling mixes them, which can brighten a weak or forbidden transition, though not one that parity forbids, and can shrink the spread between polarisations. r²SCAN+rVV10 misplaces the f levels of Np, so the transitions from or to them are unreliable.", "Spin–orbit coupling, which is left out, splits a partly filled f shell, and may change the gap and this spectrum markedly.", "The onsets share the error of HSE06's gap. We have no test on such magnets, and in our tests on four magnetic dioxides of actinides HSE06 missed the measured gap by 0.3 eV on average.", "The remaining notes are on the crystal's structure and ground state.", "A partly filled 5f shell has several states in r²SCAN, and a calculation can end in one that is up to 0.1 eV per atom above the lowest, with another gap and another ranking of the magnetic orders.", "The ground state's moments on neptunium are the spins alone, without the orbital moments that spin–orbit coupling brings. The real moments on neptunium, and their order, may be quite different, or they may vanish.", "r²SCAN puts the filled 5f levels of neptunium too high and the empty ones too low, so the real gap may be much wider than r²SCAN's, as it was by 1.5 to 2 eV in our tests of three dioxides.", "r²SCAN+rVV10 can choose the wrong magnetic order, or give one to a crystal that really has none."], "caution": "Some of these results are doubtful; see the notes after them.", "values": {"refractive_index_at_long_wavelengths": 1.82, "electronic_permittivity": 3.3, "refractive_index_at_589_nm": 1.86, "abbe_number": 26, "onset_of_direct_absorption_at_1_per_μm_eV": 3.41, "onset_above_band_gap_eV": 0.17, "onset_of_direct_absorption_at_10_per_μm_eV": 4.39, "direct_absorption_at_589_nm_per_μm": 0, "efficiency_of_an_ideal_solar_cell_0.5_μm_thick_by_direct_absorption_percent": 0.5}, "structure": {"cell": {"a": 10.974}, "sites": [["Cs", "8c", 0.25, 0.25, 0.25], ["Np", "4a", 0, 0, 0], ["Br", "24e", 0.2512, 0, 0]], "relaxed_in": "r²SCAN+rVV10", "starting_structure": "a calculated one from the Open Quantum Materials Database"}, "ground_state": {"method": "r²SCAN+rVV10", "program": "dft", "energy_above_hull_meV_per_atom": 0, "magnetic_order": "antiferromagnetic"}, "notes_on_the_results": {"notes": ["Every transition is moved up by 1.55 eV, which makes the least direct gap 3.29 eV, as in HSE06. The band gap in HSE06 is 3.24 eV, and without phonons nothing is absorbed between the two.", "The transition across r²SCAN+rVV10's least direct gap is forbidden or nearly so: its Kane energy 2|p|²/m is under 0.01 eV. The first transition at that point whose mean Kane energy is 1 eV or more lies 2.73 eV higher.", "Some polarisation reaches 1 per μm at 3.40 eV, but from 3.50 to 3.88 eV none does, and only at 3.92 eV do they all. In between, the strongest absorption falls back to 0.00 per μm, at 3.76 eV.", "Up to 10 eV, the mean ε₂, smoothed by 0.1 eV, has peaks of 0.78 at 4.4 eV, 3.9 at 6.1 eV, 2.8 at 7.8 eV and 4.2 at 9.3 eV.", "The order of its spins splits polarisations that the given structure makes alike, so the spread of the onsets is unsure, and the birefringence may owe something to that order.", "A weaker band lies below the main absorption, and the onset at 1 per μm may be either's.", "The remaining notes are on the crystal's structure and ground state.", "The spins lie 7.8 Å or more apart and hardly couple, so they would be paramagnetic at all but the lowest temperatures."]}, "run_times": {"this_property": ["HSE06 single point with band energies, 2 runs (18 atoms, 18 k-points, bands at 5 k-points, spin-polarised): 5.1 to 6.5 min each on 32 vCPUs (Intel Xeon).", "PBEsol+U single point, 2 runs (18 atoms, 4 k-points, spin-polarised): 32 to 47 s each on 4 vCPUs (Intel Xeon).", "PBEsol+U search for the lowest filling of the orbitals (18 atoms, 4 k-points, spin-polarised, light settings): 3.9 min on 4 vCPUs (Intel Xeon).", "r²SCAN+rVV10 single point with independent-particle optics, 2 runs (18 atoms, 64 k-points, spin-polarised): 40 s (1 k-point for the optics, 62 empty bands) and 16 min (136 empty bands, k·p interpolation between the k-points) on 16 vCPUs (Intel Xeon).", "Together these used 11 vCPU-hours."]}}